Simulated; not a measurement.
{"formula": "K2CeCuCl8", "space_group": "P-1", "property": "Bader charges", "method": {"name": "r²SCAN+U+rVV10 (U = 3 eV on Cu), with Bader's analysis of the density", "program": "our DFT code", "known_error": "In our tests on over 100 crystals, our DFT code's and VASP's mean charges of an element differed by 0.01 e in the median, and by about 0.3 e at most, in perchlorates, where our DFT code's match a calculation with all the electrons."}, "notes": ["Sites are numbered by element in the order of the structure's list, and are given only where an element's atoms differ by 0.05 e or more.", "A Bader charge is not an oxidation state: in a salt it's usually smaller, and in an alloy it also counts how the atoms share the space.", "Our own script averages the atoms' charges, and gives any maximum of the density on a bond between two like atoms of a non-metal or metalloid to those atoms.", "The remaining notes are on the crystal's structure and ground state.", "In our tests on five chlorides and bromides, the gap in r²SCAN with a U was up to 1.5 eV too narrow.", "r²SCAN+U+rVV10 can choose the wrong magnetic order, or give one to a crystal that really has none."], "values": {"mean_charges_e": {"K": 0.87, "Ce": 2.22, "Cu": 1.01, "Cl": -0.62}, "charges_of_unlike_sites_e": {"Cl1": -0.64, "Cl2": -0.59, "Cl3": -0.62, "Cl4": -0.64}, "mean_basin_volumes_Å3": {"K": 20.7, "Ce": 17.7, "Cu": 11.7, "Cl": 32.2}}, "structure": {"cell": {"a": 6.61, "b": 7.134, "c": 7.999, "alpha": 74.98, "beta": 71.73, "gamma": 73.32}, "sites": [["K", "2i", 0.4011, 0.3618, 0.3229], ["Ce", "1a", 0, 0, 0], ["Cu", "1b", 0, 0, 0.5], ["Cl", "2i", 0.1569, 0.6791, 0.5522], ["Cl", "2i", 0.239, 0.0406, 0.2002], ["Cl", "2i", 0.2008, 0.6287, 0.017], ["Cl", "2i", 0.2765, 0.0854, 0.6905]], "relaxed_in": "r²SCAN+U+rVV10 (U = 3 eV on Cu)", "starting_structure": "a calculated one from the Alexandria database"}, "ground_state": {"method": "r²SCAN+U+rVV10", "program": "our DFT code", "energy_above_hull_meV_per_atom": 46, "magnetic_order": "antiferromagnetic"}, "notes_on_the_results": {"notes": ["The basins leave out 3% of the cell, where the density is under 0.001 electrons per bohr³."]}, "run_times": {"this_property": ["Our DFT code, r²SCAN+U+rVV10 single point with Bader charges (24 atoms, 72 k-points, spin-polarised): 99 s on 16 vCPUs (Intel Xeon)."]}}